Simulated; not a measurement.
{"formula": "MoP2O7", "space_group": "P2_1/c", "property": "band gap", "method": {"name": "HSE06, without phonons or spin–orbit coupling", "program": "dft", "known_error": "In our one test on a magnet of a 4d or 5d metal HSE06's gap was about 2 eV wider than the measured one, and in 44 magnetic insulators of 3d metals it missed by 0.7 eV on average."}, "notes": ["Whether the gap is direct is judged in the zone of the magnetic cell, which is twice as large as the crystal's primitive cell and folds its bands.", "An atomic sphere holds only a third to three quarters of a 4d or 5d ion's spin.", "The remaining notes are on the crystal's structure and ground state.", "The gap in r²SCAN+U may be too narrow, but a U on Mo or W can also open a gap in a crystal that is really a metal.", "r²SCAN+U can choose the wrong magnetic order, or give one to a crystal that really has none."], "caution": "Some of these results are doubtful; see the notes after them.", "structure": {"cell": {"a": 8.785, "b": 5.242, "c": 13.424, "beta": 116.46}, "sites": [["Mo", "4e", 0.2289, 0.2461, 0.4681], ["P", "4e", 0.1886, 0.7382, 0.6188], ["P", "4e", 0.3352, 0.7405, 0.8605], ["O", "4e", 0.02, 0.7027, 0.1214], ["O", "4e", 0.1992, 0.0346, 0.0878], ["O", "4e", 0.2311, 0.574, 0.0493], ["O", "4e", 0.2313, 0.5539, 0.3817], ["O", "4e", 0.2634, 0.0238, 0.353], ["O", "4e", 0.3314, 0.7085, 0.2422], ["O", "4e", 0.4797, 0.2325, 0.0567]], "relaxed_in": "r²SCAN+U (U = 2.7 eV on Mo)", "starting_structure": "a calculated one from the Alexandria database"}, "values": {"band_gap_eV": 1.93, "gap_type": "direct", "least_direct_gap_eV": 1.93, "sizes_of_the_largest_moments_within_atomic_spheres_μB": {"Mo": 1.11}}, "ground_state": {"method": "r²SCAN+U", "program": "dft", "energy_above_hull_meV_per_atom": 5, "band_gap_eV": 1.63, "magnetic_order": "antiferromagnetic"}, "notes_on_the_results": {"notes": ["HSE06 can hold up moments and open a false gap in a compound of a 4d or 5d metal that is really a metal, as many ruthenates and molybdates are.", "The remaining notes are on the crystal's structure and ground state.", "The crystal lies 5 meV per atom above another structure of this formula, one from the Materials Project in space group P2_1."]}, "run_times": {"this_property": ["HSE06 single point with band energies, 2 runs (80 atoms, 6 k-points, bands at 1 k-point, spin-polarised): 3.7 to 3.9 min each on 32 vCPUs (Intel Xeon).", "PBEsol+U single point, 2 runs (80 atoms, 6 k-points, spin-polarised): 19 to 20 s each on 16 vCPUs (Intel Xeon).", "PBEsol+U search for the lowest filling of the orbitals (80 atoms, 6 k-points, spin-polarised, light settings): 3.9 min on 16 vCPUs (Intel Xeon).", "Together these used 5.2 vCPU-hours."]}}